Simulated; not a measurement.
{"formula": "Pu3Au4Al2", "space_group": "C2/m", "property": "Bader charges", "method": {"name": "r²SCAN, with Bader's analysis of the density", "program": "our DFT code", "known_error": "In our tests on over 100 crystals, our DFT code's and VASP's mean charges of an element differed by 0.01 e in the median, and by about 0.3 e at most, in perchlorates, where our DFT code's match a calculation with all the electrons."}, "notes": ["Sites are numbered by element in the order of the structure's list, and are given only where an element's atoms differ by 0.05 e or more.", "A Bader charge is not an oxidation state: in a salt it's usually smaller, and in an alloy it also counts how the atoms share the space.", "Our own script averages the atoms' charges, and gives any maximum of the density on a bond between two like atoms of a non-metal or metalloid to those atoms.", "Electrons between the atoms, as in an electride, count as an atom's unless the density has a maximum there.", "The values leave out spin–orbit coupling.", "The remaining notes are on the crystal's structure and ground state.", "A partly filled 5f shell has several states in r²SCAN, and a calculation can end in one that is up to 0.1 eV per atom above the lowest, with another gap and another ranking of the magnetic orders. In our tests, r²SCAN's volumes for metals with moments on plutonium ran from 6% too small to 10% too large.", "The ground state's moments on plutonium are the spins alone, without the orbital moments that spin–orbit coupling brings. The real moments on plutonium, and their order, may be quite different, and in many such metals they vanish.", "DFT can miss strong correlation in the 5f bands of plutonium, so the real states at the Fermi level may be quite different.", "r²SCAN can give a metal moments that are too large, or that the real one lacks, and can choose the wrong order."], "caution": "The crystal's structure or ground state is in some doubt; see the notes after the results.", "structure": {"cell": {"a": 10.973, "b": 4.556, "c": 10.74, "beta": 132.35}, "sites": [["Pu", "2a", 0, 0, 0], ["Pu", "4i", 0.0467, 0, 0.6841], ["Au", "4i", 0.3187, 0, 0.4055], ["Au", "4i", 0.3564, 0, 0.0732], ["Al", "4i", 0.3295, 0, 0.6684]], "relaxed_in": "r²SCAN", "starting_structure": "a calculated one from the Open Quantum Materials Database"}, "values": {"mean_charges_e": {"Pu": 1.38, "Au": -1.72, "Al": 1.37}, "charges_of_unlike_sites_e": {"Pu1": 1.48, "Pu2": 1.33, "Au1": -2.02, "Au2": -1.42}, "mean_basin_volumes_Å3": {"Pu": 21.5, "Au": 28.3, "Al": 10.4}}, "ground_state": {"method": "r²SCAN", "program": "our DFT code", "energy_above_hull_meV_per_atom": 0, "magnetic_order": "antiferromagnetic", "kind_of_order_is_decided_in_this_method": false}, "notes_on_the_results": {"notes": ["The remaining notes are on the crystal's structure and ground state.", "The crystal's relaxation moved far from the starting structure.", "The magnetic order is undecided, since the lowest states are too close to rank with confidence.", "Spin–orbit coupling takes the ground state's density of states at the Fermi level from 0.83 to 1.02 per eV per atom. So large a change may come from a sharp peak, and is then unreliable."]}, "run_times": {"this_property": ["Our DFT code, r²SCAN single point with Bader charges, with its SCF unconverged (18 atoms, 225 k-points, spin-polarised): 3.0 min on 16 vCPUs (AMD EPYC).", "Our DFT code, r²SCAN single point with Bader charges (18 atoms, 225 k-points, spin-polarised): 6.8 min on 32 vCPUs (AMD EPYC).", "Together these used 4.4 vCPU-hours."]}}